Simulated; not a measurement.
{"formula": "Ba2SmNbO6", "space_group": "Fm-3m", "property": "effective masses", "method": {"name": "r²SCAN without spin–orbit coupling or phonons, as the bare bands' conductivity masses, averaged over each edge's carriers at 300 K", "program": "Our DFT code and BoltzTraP2 26.3.1", "known_error": "We have no test with 4f electrons in the core, and in our tests against HSE06 with spin–orbit coupling, r²SCAN's mean masses were 8% off for the electrons of 12 semiconductors and 13% off for the holes of nine, which were mostly too light."}, "notes": ["The distance to the next band is the least at one k-point, among the states within 0.1 eV of the edge.", "Real 4f levels, which are left out, can lie within the gap, and then take the place of a band edge.", "The remaining notes are on the crystal's structure and ground state.", "A real form can lie above another if it is made at high pressure or temperature. DFT can also misrank two forms, as r²SCAN puts rutile above anatase, and hcp Co above bcc.", "Sm is calculated as trivalent, with its 4f electrons held in the core, so their moment and levels are left out. Its PAW file is pslibrary's, regenerated with an added f projector that was set by agreement with VASP.", "Sm's empty 4f level may really lie below the conduction band, and narrow the gap.", "The gap in r²SCAN is usually too narrow, unless a real 4f level lies inside it."], "structure": {"cell": {"a": 8.566}, "sites": [["Ba", "8c", 0.25, 0.25, 0.25], ["Sm", "4a", 0, 0, 0], ["Nb", "4b", 0.5, 0.5, 0.5], ["O", "24e", 0.2673, 0, 0]], "relaxed_in": "r²SCAN", "starting_structure": "a calculated one from the Materials Project"}, "values": {"electron_mass_mₑ": 0.72, "electron_density_of_states_mass_mₑ": 5.4, "effective_density_of_conduction_states_at_300_K_per_cm3": 3.1e+20, "conduction_bottom_at": "Γ", "distance_to_the_next_conduction_band_eV": 0.0, "hole_mass_mₑ": 2.4, "hole_density_of_states_mass_mₑ": 7.6, "effective_density_of_valence_states_at_300_K_per_cm3": 5.2e+20, "valence_top_at": "Γ", "distance_to_the_next_valence_band_eV": 0.0}, "ground_state": {"method": "r²SCAN", "program": "our DFT code", "energy_above_hull_meV_per_atom": 9, "magnetic_order_without_4f_moments": "none"}, "notes_on_the_results": {"notes": ["Three bands meet at the conduction bottom.", "Three bands meet at the valence top.", "The remaining notes are on the crystal's structure and ground state.", "The crystal lies 9 meV per atom above another structure of this formula, one built by analogy with a form of Ba₂NdNbO₆, in space group C2/m."]}, "run_times": {"this_property": ["Our DFT code, r²SCAN single point with band energies, 4 runs (10 atoms, 4×4×4 k-mesh): from 6 s (bands at 20 k-points) to 17 s (bands at 137 k-points) on 4 vCPUs (AMD EPYC), summing to 43 s.", "Our DFT code, r²SCAN single point with band energies, 3 runs (10 atoms, 4×4×4 k-mesh): from 9 s (bands at 246 k-points) to 14 s (bands at 320 k-points) on 16 vCPUs (AMD EPYC), summing to 36 s.", "BoltzTraP2, band interpolation and Boltzmann transport (10 atoms, 9 bands, 487 irreducible k-points): 16 s on 4 vCPUs (AMD EPYC).", "Together these used 14 vCPU-minutes."]}}